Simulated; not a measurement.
{"formula": "Ca6Ga2Sn", "space_group": "Immm", "property": "Bader charges", "method": {"name": "r²SCAN, with Bader's analysis of the density", "program": "our DFT code", "known_error": "In our tests on over 100 crystals, our DFT code's and VASP's mean charges of an element differed by 0.01 e in the median, and by about 0.3 e at most, in perchlorates, where our DFT code's match a calculation with all the electrons."}, "notes": ["Sites are numbered by element in the order of the structure's list, and are given only where an element's atoms differ by 0.05 e or more.", "A Bader charge is not an oxidation state: in a salt it's usually smaller, and in an alloy it also counts how the atoms share the space.", "Our own script averages the atoms' charges, and gives any maximum of the density on a bond between two like atoms of a non-metal or metalloid to those atoms.", "Electrons between the atoms, as in an electride, count as an atom's unless the density has a maximum there.", "The values leave out spin–orbit coupling."], "caution": "The crystal's structure or ground state is in some doubt; see the notes after the results.", "values": {"mean_charges_e": {"Ca": 1.21, "Ga": -2.39, "Sn": -2.5}, "charges_of_unlike_sites_e": {"Ca1": 1.14, "Ca2": 1.22, "Ca3": 1.28, "Ga1": -2.61, "Ga2": -2.17, "Sn1": -2.82, "Sn2": -2.18}, "mean_basin_volumes_Å3": {"Ca": 19.0, "Ga": 50.2, "Sn": 64.4}}, "structure": {"cell": {"a": 9.935, "b": 10.123, "c": 11.086}, "sites": [["Ca", "8l", 0, 0.3045, 0.2462], ["Ca", "8m", 0.1869, 0, 0.1643], ["Ca", "8n", 0.2774, 0.3193, 0], ["Ga", "4g", 0, 0.1701, 0], ["Ga", "4i", 0, 0, 0.3859], ["Sn", "2b", 0, 0.5, 0.5], ["Sn", "2d", 0.5, 0, 0.5]], "relaxed_in": "r²SCAN", "starting_structure": "a calculated one from the Alexandria database"}, "ground_state": {"method": "r²SCAN", "program": "our DFT code", "energy_above_hull_meV_per_atom": 44, "magnetic_order": "ferromagnetic", "kind_of_order_is_decided_in_this_method": false}, "notes_on_the_results": {"notes": ["The remaining notes are on the crystal's structure and ground state.", "The magnetic order is undecided, since a rougher run with opposed spins, which are slight within the atomic spheres, ended near or below parallel spins and wasn't followed up. DFT often gives a metal weak moments that the real one lacks, so this one's may not be real."]}, "run_times": {"this_property": ["Our DFT code, r²SCAN single point with Bader charges, 2 runs (18 atoms, 192 k-points, spin-polarised): 88 s to 1.8 min each on 16 vCPUs (Intel Xeon)."]}}